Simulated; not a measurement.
{"formula": "TaIr3In2", "space_group": "P4/mmm", "property": "optical response and colour of a metal", "method": {"name": "r²SCAN", "program": "dft", "known_error": "In our tests on 21 metals, its reflectance near 633 nm missed the measured one by 4 percentage points in the median, but by 19 to 28 in copper, TiN and AuAl₂, and in an earlier test by 38 in VN."}, "notes": ["The spectrum is that of independent particles, without local fields or spin–orbit coupling. The free electrons' damping isn't calculated, but taken as 0.1 eV. The transitions between bands are smeared by 0.1 eV, and their lifetimes, which would smooth peaks and dips, are left out.", "A reflectance is a flat surface's at normal incidence, and the colour is that of its mirror reflection in daylight. They and ε are means over polarisations. The film is free-standing and has that mean ε, and the sunlight is AM1.5G. The sphere is far smaller than the wavelength, and a value for a range is a mean over photon energy.", "The lowest plasmon is taken as the first energy at which ε₁ rises through zero with an ε₂ under 2, or under 5 if that zero is sharp. The strongest peak of energy loss can lie far higher. Over 8 eV ε₁ often grazes zero, so the plasmon can be many eV wide, and another zero could have counted. Its energy hasn't been tested against measurement."], "values": {"unscreened_plasma_energy_of_free_electrons_eV": 5.8, "least_unscreened_plasma_energy_over_polarisations_eV": 5.55, "polarisation_of_plasmon_and_onset": "along c", "lowest_plasmon_eV": 13.1, "interband_onset_eV": null, "reflectance_percent": {"450 nm": 49, "550 nm": 53, "633 nm": 57, "650 nm": 58}, "permittivity_at_633_nm": {"ε1": -2.5, "ε2": 17}, "interband_ε2": {"0.5 eV": 26, "0.75 eV": 20, "1 eV": 22, "1.25 eV": 27, "1.5 eV": 25, "2 eV": 16, "3 eV": 14, "5 eV": 9.8}, "plasmonic_quality_−ε1/ε2_at_633_nm": 0.15, "colour_CIELAB": {"L*": 78, "a*": 1, "b*": 4, "C*": 4}, "sunlight_absorbed_by_an_opaque_piece_percent": 41, "daylight_through_a_10_nm_film_percent": 27, "width_of_hyperbolic_range_eV": 0.0, "absorption_of_a_small_sphere_in_water_um2_per_um3": {"400 to 700 nm": 15, "700 to 1350 nm": 5.3}, "mean_interband_ε2_from_800_to_2500_nm": 24}, "structure": {"cell": {"a": 2.986, "c": 11.119}, "sites": [["Ta", "1a", 0, 0, 0], ["Ir", "1d", 0.5, 0.5, 0.5], ["Ir", "2h", 0.5, 0.5, 0.1581], ["In", "2g", 0, 0, 0.3351]], "relaxed_in": "r²SCAN", "starting_structure": "a guess, made by putting other elements into a known structure and scaling its cell"}, "ground_state": {"method": "r²SCAN", "program": "dft", "energy_above_hull_meV_per_atom": 173, "magnetic_order": "none"}, "notes_on_the_results": {"notes": ["The free electrons' plasma energy is 5.80 eV (5.5 across c and 6.3 along c). The plasmon is given for light polarised along c, where the crystal conducts best. That polarisation's ε₁ first rises through zero at 2.90 eV, but with an ε₂ of 9.9 that is too damped to count as a plasmon. The lowest zero that is sharp, or has little loss, is the plasmon at 13.10 eV.", "Up to 8 eV, the mean ε₂ of the transitions between bands has local peaks of 27 at 1.2 eV and 13 at 5.5 eV. For light polarised along c, the ε₂ of the transitions between bands is already over 1 at 0.3 eV, the lowest energy that is looked at, so no onset is given. A clear window, in which it stays under 1 just above the plasmon, is looked for only where the plasmon lies under 5 eV.", "At 633 nm, by axis, ε is 3.5 + 18i across c and −15 + 16i along c. Depending on the polarisation, it reflects 49% across c and 72% along c, a contrast of 23 points.", "The absorption of a small sphere of it in water has no strong, clear peak between 0.5 and 5 eV, but rises to 41 μm² per μm³ by 5 eV. The sphere's plasmon needs ε₁ near −3.5 and a small ε₂.", "From 1.16 eV to 2.90 eV, ε₁ is negative for one polarisation and positive for another, and that is the widest of several such stretches. But to count as hyperbolic it has to be larger in size than ε₂ in both, and no such range is 0.05 eV wide. Within that stretch it comes nearest at 1.48 eV, where ε is 7.9 + 21i across c and −18 + 37i along c."]}, "run_times": {"this_property": ["r²SCAN single point with independent-particle optics (6 atoms, 600 k-points, 300-point k-mesh for the optics, 98 bands, k·p interpolation between the k-points): 50 s on 4 vCPUs (AMD EPYC)."]}}